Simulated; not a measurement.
{"formula": "La4Ti3O12", "space_group": "R-3", "property": "Bader charges", "method": {"name": "r²SCAN, with Bader's analysis of the density", "program": "our DFT code", "known_error": "In our tests on over 100 crystals, our DFT code's and VASP's mean charges of an element differed by 0.01 e in the median, and by about 0.3 e at most, in perchlorates, where our DFT code's match a calculation with all the electrons."}, "notes": ["Sites are numbered by element in the order of the structure's list, and are given only where an element's atoms differ by 0.05 e or more.", "A Bader charge is not an oxidation state: in a salt it's usually smaller, and in an alloy it also counts how the atoms share the space.", "Our own script averages the atoms' charges, and gives any maximum of the density on a bond between two like atoms of a non-metal or metalloid to those atoms.", "The remaining notes are on the crystal's structure and ground state.", "In a wide-gap oxide of Ti, V, Nb, Ta, Mo or W, the gap in r²SCAN is typically 0 to 15% below the measured edge of absorption, by our tests."], "structure": {"cell": {"a": 5.562, "c": 26.213}, "sites": [["La", "6c", 0, 0, 0.134], ["La", "6c", 0, 0, 0.2877], ["Ti", "3a", 0, 0, 0], ["Ti", "6c", 0, 0, 0.4245], ["O", "18f", -0.0011, 0.4408, 0.2921], ["O", "18f", 0.0056, 0.5697, 0.8778]], "relaxed_in": "r²SCAN", "starting_structure": "a measured one from the Crystallography Open Database"}, "values": {"mean_charges_e": {"La": 2.17, "Ti": 2.3, "O": -1.3}, "charges_of_unlike_sites_e": {"O1": -1.33, "O2": -1.27}, "mean_basin_volumes_Å3": {"La": 17.3, "Ti": 6.8, "O": 12.1}}, "ground_state": {"method": "r²SCAN", "program": "our DFT code", "energy_above_hull_meV_per_atom": 9, "magnetic_order": "none"}, "run_times": {"this_property": ["Our DFT code, r²SCAN single point with Bader charges (19 atoms, 196 k-points): 9 s on 16 vCPUs (AMD EPYC)."]}}